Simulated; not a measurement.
{"formula": "DyPt3B", "space_group": "P4mm", "property": "phonon spectrum", "method": {"name": "harmonic phonons by finite displacements in r²SCAN", "program": "Our DFT code for the forces and phonopy 4.13 for the interpolation, with our own scripts for the force constants and sums", "known_error": "In our tests on crystals that r²SCAN makes metals without moments, the entropy at 298 K was typically 2% from the measured one and at worst 13% too low (13 crystals), the highest optical frequency at Γ, without any longitudinal shift, typically 4% and at worst 14% (14), and the zone's boundary wasn't tested."}, "notes": ["The force constants are from frozen waves at 7 distinct wavevectors, on a superlattice that is at least 11 Å across.", "The electrons are smeared by 0.15 eV, which weakens any anomaly that comes from the Fermi surface.", "The sums over the modes are given whether or not the crystal survives to each temperature, and leave out anharmonicity, thermal expansion and the electrons' part.", "The sums also lack the part of the 4f electrons that are held in the core.", "The k-points can move a metal's low modes far: in our tests a denser mesh raised one by half in one metal, and made a large imaginary one real in another.", "An instability that the Fermi surface causes between the calculated wavevectors could be missed, as could a weak one to a uniform strain.", "The Debye temperature is that of a Debye spectrum with the same mean frequency, and can lie far from the usual one, which rests on the sound waves.", "The dispersion's lines are in the reciprocal axes of the conventional cell, and run from Γ up to the wave that doubles the primitive cell. A point with * is interpolated, which is least sure for the lowest branches, and can make a real mode imaginary.", "Our tests of these vibrations against measurement had no crystal with a partly filled 4f shell in the core.", "The values leave out spin–orbit coupling.", "The remaining notes are on the crystal's structure and ground state.", "Dy is calculated as trivalent, with its 4f electrons held in the core, so their moment and levels are left out. Its PAW file is pslibrary's, regenerated with an added f projector that was set by agreement with VASP.", "The ground state's values with spin–orbit coupling are our DFT code's without it, plus the changes that VASP finds in r²SCAN, since our DFT code can't add it with our PAW files that hold 4f electrons in the core."], "values": {"has_imaginary_modes": false, "highest_frequency_cm-1": 635, "optical_frequencies_at_gamma_cm-1": [68, 75, 75, 122, 131, 131, 155, 162, 162, 428, 428, 618], "frequencies_at_zone_boundary_cm-1": {"Z": [37, 37, 65, 65, 83, 113, 115, 132, 136, 136, 159, 159, 392, 392, 635], "M": [44, 44, 65, 78, 103, 107, 107, 120, 144, 144, 150, 191, 427, 427, 611], "R": [51, 79, 89, 101, 102, 105, 112, 118, 132, 134, 140, 172, 386, 458, 611], "X": [58, 69, 83, 98, 98, 111, 118, 125, 132, 137, 151, 158, 424, 428, 619], "A": [61, 61, 61, 70, 92, 97, 97, 105, 148, 152, 152, 204, 463, 463, 589]}, "dispersion_cm-1": {"(ζ, 0, 0)": {"ζ = 0": [0, 0, 0, 68, 75, 75, 122, 131, 131, 155, 162, 162, 427, 427, 618], "ζ = 1/8*": [15, 28, 43, 66, 79, 85, 120, 129, 131, 153, 160, 163, 428, 428, 618], "ζ = 1/4*": [32, 55, 65, 83, 90, 97, 115, 124, 131, 151, 153, 163, 427, 429, 618], "ζ = 3/8*": [49, 67, 79, 93, 102, 109, 114, 120, 130, 143, 151, 160, 425, 429, 618], "ζ = 1/2": [58, 69, 83, 98, 98, 111, 118, 125, 132, 137, 151, 158, 424, 428, 619]}, "(ζ, ζ, 0)": {"ζ = 0": [0, 0, 0, 68, 75, 75, 122, 131, 131, 155, 162, 162, 427, 427, 618], "ζ = 1/8*": [23, 29, 63, 70, 76, 96, 118, 127, 132, 152, 156, 165, 425, 431, 618], "ζ = 1/4*": [49, 50, 73, 74, 110, 112, 117, 125, 126, 145, 146, 171, 423, 435, 616], "ζ = 3/8*": [51, 64, 70, 73, 96, 104, 112, 133, 139, 144, 144, 183, 425, 431, 613], "ζ = 1/2": [44, 44, 65, 78, 103, 107, 107, 120, 144, 144, 150, 191, 427, 427, 611]}, "(0, 0, ζ)": {"ζ = 0": [0, 0, 0, 68, 75, 75, 122, 131, 131, 155, 162, 162, 427, 427, 618], "ζ = 1/8*": [16, 16, 32, 73, 73, 74, 121, 131, 131, 153, 162, 162, 423, 423, 620], "ζ = 1/4*": [30, 30, 60, 68, 68, 88, 118, 132, 132, 148, 162, 162, 410, 410, 626], "ζ = 3/8*": [36, 36, 65, 65, 77, 104, 116, 134, 134, 139, 160, 160, 398, 398, 632], "ζ = 1/2": [37, 37, 65, 65, 83, 113, 115, 132, 136, 136, 159, 159, 392, 392, 635]}}, "density_of_states": {"bin_width_cm-1": 40, "percent_of_modes": [2, 21, 25, 26, 7, 0, 0, 0, 0, 1, 10, 3, 0, 0, 0, 6]}, "mean_frequency_cm-1": 185, "mean_frequency_by_element_cm-1": {"Dy": 95, "Pt": 117, "B": 478}, "debye_temperature_of_the_mean_frequency_K": 354, "widest_gap_cm-1": 182, "branch_groups": [{"branches": 12, "range_cm-1": [0, 204], "kinetic_energy_percent": {"Pt": 74, "Dy": 25}}, {"branches": 2, "range_cm-1": [386, 463], "kinetic_energy_percent": {"B": 97}}, {"branches": 1, "range_cm-1": [589, 635], "kinetic_energy_percent": {"B": 97}}], "zero_point_energy_meV_per_atom": 34.3, "vibrational_free_energy_meV_per_atom": {"50 K": 33, "100 K": 28, "200 K": 6, "298 K": -27, "600 K": -169, "1000 K": -416}, "vibrational_entropy_J_per_K_mol_atoms": {"50 K": 5.3, "100 K": 14.6, "200 K": 27.6, "298 K": 36.3, "600 K": 52.8, "1000 K": 65.4}, "isochoric_heat_capacity_J_per_K_mol_atoms": {"50 K": 9.8, "100 K": 16.5, "200 K": 20.9, "298 K": 22.7, "600 K": 24.3, "1000 K": 24.7}, "isochoric_specific_heat_at_298_K_J_per_g_K": 0.149, "mean_on_site_force_constant_N_per_m": {"Dy": 97, "Pt": 190, "B": 153}, "rms_displacement_along_one_axis_at_298_K_Å": {"Dy": 0.088, "Pt": 0.072, "B": 0.085}, "rms_displacement_along_one_axis_at_0_K_Å": {"Dy": 0.035, "Pt": 0.03, "B": 0.061}, "rms_displacement_by_axis_at_298_K_Å": {"Dy": {"c": 0.107, "perpendicular to c": 0.077}, "Pt": {"c": 0.078, "perpendicular to c": 0.068}, "B": {"c": 0.083, "perpendicular to c": 0.087}}}, "structure": {"cell": {"a": 3.952, "c": 5.041}, "sites": [["Dy", "1a", 0, 0, 0], ["Pt", "1b", 0.5, 0.5, 0.1229], ["Pt", "2c", 0.5, 0, 0.5233], ["B", "1b", 0.5, 0.5, 0.716]], "relaxed_in": "r²SCAN", "starting_structure": "a calculated one from the Open Quantum Materials Database"}, "ground_state": {"method": "r²SCAN", "program": "our DFT code", "energy_above_hull_meV_per_atom": 0, "magnetic_order_without_4f_moments": "none"}, "notes_on_the_results": {"notes": ["The zone's boundary is listed only where a wave doubles the cell. The softest mode there has 91% of its kinetic energy on Pt, and moves the atoms mostly perpendicular to c."]}, "run_times": {"this_property": ["Our DFT code, r²SCAN single point (5 atoms, 1,200 k-points): 25 s on 4 vCPUs (Intel Xeon).", "Our DFT code, r²SCAN single point, 37 runs: from 12 s (5 atoms, 1,200 k-points) to 2.3 min (20 atoms, 300 k-points) on 16 vCPUs, summing to 23 min.", "phonopy, phonon spectrum and thermal properties from given force constants (5 atoms): 2 s on 4 vCPUs (Intel Xeon).", "phonopy, phonon density of states from given force constants (5 atoms): 1 s on 4 vCPUs (Intel Xeon).", "phonopy, phonon dispersion from given force constants (5 atoms): 2 s on 4 vCPUs (Intel Xeon).", "Together these used 6.2 vCPU-hours."]}}